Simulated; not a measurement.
{"formula": "La3Ir2Cu2Ge4", "space_group": "Immm", "property": "relaxed structure and formation energy", "method": {"name": "r²SCAN", "program": "dft", "known_error": "On alloys and other crystals with few anions or none in our tests, it missed measured formation enthalpies by 0.05 eV per atom and volumes by 1.5% on average. Its competing phases and elements may have used any of our builds. Put on one zero, their energies agreed within 0.13 meV per atom in nine of ten, but about one magnetic run in fifty ended in another state."}, "notes": ["A learned potential took the relaxation's first steps, and DFT finished it. No distortion of lower symmetry was looked for, except any that an order of spins or orbitals brings, so the crystal may be unstable against one.", "The values with spin–orbit coupling rest on a further run, with no atom moved. All the others leave it out.", "The hull is built from a list of measured and predicted phases of these elements, in the same method. Most of those were relaxed by a learned potential and then loosely by DFT, which in a few left the potential's cell as it was.", "In our tests the cohesive energies of 22 transition metals missed by 0.4 eV per atom on average, and a compound carries its elements' errors in proportion.", "The states at the Fermi level are averaged over about 0.1 eV.", "A label such as La1 counts that element's sites, in the structure's order.", "The formation energy is relative to double hcp La, fcc Ir, fcc Cu and diamond Ge.", "Our list of phases has no other structure of this formula, so none was compared."], "values": {"formation_energy_eV_per_atom": -0.805, "energy_above_hull_meV_per_atom": 0, "cohesive_energy_eV_per_atom": 5.29, "band_gap_eV": 0.0, "states_at_fermi_level_per_eV_per_atom": 0.55, "unenhanced_sommerfeld_coefficient_mJ_per_K2_per_mol_of_atoms": 1.29, "density_g_per_cm3": 9.06, "volume_Å3_per_atom": 20.3, "magnetic_order": "none", "formation_energy_with_spin_orbit_eV_per_atom": -0.799, "band_gap_with_spin_orbit_eV": 0.0, "states_at_fermi_level_with_spin_orbit_per_eV_per_atom": 0.55, "dimensions_of_bonding": 3, "is_polar": false, "nearest_neighbours_Å": {"Cu–Ge": 2.39, "Ir–Ge": 2.51, "La–Cu": 3.21, "La–Ge": 3.22}, "neighbours": {"La1": "4 Cu at 3.21 Å and 8 Ge at 3.26 Å", "La2": "6 Ge (4 at 3.22 and 2 at 3.23 Å), 4 Cu at 3.27 Å and 4 Ir (2 at 3.27 and 2 at 3.31 Å) [1 more Ge at 3.86 Å]", "Ir": "4 Ge (2 at 2.51 and 2 at 2.52 Å), 4 Ir at 3.00 Å and 4 La (2 at 3.27 and 2 at 3.31 Å)", "Cu": "3 Ge (2 at 2.39 and 1 at 2.47 Å) and 6 La (2 at 3.21 and 4 at 3.27 Å)", "Ge1": "2 Cu at 2.39 Å, 1 Ge at 2.56 Å and 6 La (2 at 3.23 and 4 at 3.26 Å)", "Ge2": "1 Cu at 2.47 Å, 4 Ir (2 at 2.51 and 2 at 2.52 Å) and 4 La at 3.22 Å"}, "lowest_mixture_of_other_formulas": [{"formula": "La3Cu4Ge4", "space_group": "Immm", "share_of_atoms": 0.5, "formation_energy_eV_per_atom": -0.681, "structure_is_from": "OQMD"}, {"formula": "La3Ir4Ge4", "space_group": "Immm", "share_of_atoms": 0.5, "formation_energy_eV_per_atom": -0.922, "structure_is_by_analogy": true}], "energy_above_that_mixture_meV_per_atom": -3}, "structure": {"cell": {"a": 4.25, "b": 4.224, "c": 24.878}, "sites": [["La", "2a", 0, 0, 0], ["La", "4j", 0.5, 0, 0.3511], ["Ir", "4i", 0, 0, 0.2493], ["Cu", "4j", 0.5, 0, 0.0967], ["Ge", "4i", 0, 0, 0.4486], ["Ge", "4j", 0.5, 0, 0.1958]], "relaxed_in": "r²SCAN", "before_relaxation": {"source": "a guess, made by putting other elements into another crystal's structure, and relaxing or resizing it with learned potentials", "space_group": "Immm", "cell": {"a": 4.22, "b": 4.232, "c": 25.021}, "sites": [["La", "2a", 0, 0, 0], ["La", "4j", 0.5, 0, 0.3513], ["Ir", "4i", 0, 0, 0.2499], ["Cu", "4j", 0.5, 0, 0.0973], ["Ge", "4i", 0, 0, 0.449], ["Ge", "4j", 0.5, 0, 0.1959]]}}, "notes_on_the_results": {"notes": ["The relaxed crystal is itself among the listed phases, one built by analogy with a form of La₃Ir₂Cu₂Si₄.", "No lower state came from starting with parallel or opposed spins."]}, "run_times": {"relaxation_and_ground_state": ["The learned potential PET-MAD, first guess at the structure, which DFT may not use (11 atoms): 21 s on 4 vCPUs (Intel Xeon).", "r²SCAN single point, 8 runs (11 atoms): from 14 s (200 k-points, light settings) to 26 s (400 k-points) on 4 vCPUs (AMD EPYC), summing to 2.7 min.", "r²SCAN single point, 4 runs (22 atoms, spin-polarised, light settings): from 24 s to 29 s (both of those: 100 k-points) on 16 vCPUs (AMD EPYC), summing to 1.7 min.", "r²SCAN relaxation (11 atoms, 200 k-points, 5 steps): 17 s on 16 vCPUs (AMD EPYC).", "r²SCAN single point with band energies (11 atoms, 200 k-points, bands at 174 k-points): 16 s on 16 vCPUs (AMD EPYC).", "r²SCAN single point with density of states (11 atoms, 147 k-points, 1,176-point k-mesh for the density of states): 17 s on 16 vCPUs (AMD EPYC).", "r²SCAN+SOC single point with density of states (11 atoms, 147 k-points, 1,176-point k-mesh for the density of states): 47 s on 16 vCPUs (AMD EPYC).", "Together these used 66 vCPU-minutes."]}}